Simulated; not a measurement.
{"formula": "CdSiN2", "space_group": "Pna2_1", "property": "Seebeck coefficient against doping and temperature", "of": {"carriers": "electrons"}, "method": {"name": "Boltzmann equation at a constant relaxation time, on r²SCAN's bands with spin–orbit coupling", "program": "The DFT code and BoltzTraP2 26.3.1", "known_error": "In our only tests with gaps over 1 eV in r²SCAN, on three oxides and TiCoSb, whose gaps reach 2.2 eV, it fell short of all 14 measured coefficients, typically by a third."}, "notes": ["BoltzTraP2 interpolated the bands from 288 k-points that symmetry leaves distinct, and misses further points near the edges by about 2 meV.", "Each mass is that of one parabolic band with as many electrons and the same conductivity or Seebeck coefficient.", "The values without an axis are for grains of all orientations side by side.", "While one sign of carrier conducts, the coefficient depends on how the relaxation time changes with energy, and not on its length. The second set of values has scattering in proportion to the density of states, which in doped crystals missed measurements by more, nearly always falling short, and sometimes had the wrong sign.", "The highest power factor is sought among the dopings of 10¹⁷ to 10²¹ per cm³ that give the coefficient the carriers' own sign, and leave the Fermi level within 0.5 eV of the gap.", "Doping only moves the Fermi level in the static crystal's bands, which is crude at 10²¹ per cm³. Phonon drag and polarons are left out, and whether the crystal can be so doped or so heated isn't calculated.", "The remaining notes are on the crystal's structure and ground state.", "The gap in r²SCAN is typically 20 to 30% too narrow, by our tests."], "caution": "Some of these results are doubtful; see the notes after them.", "structure": {"cell": {"a": 5.379, "b": 6.714, "c": 5.25}, "sites": [["Cd", "4a", 0.0756, 0.1241, 0], ["Si", "4a", 0.0628, 0.6248, 0.0036], ["N", "4a", 0.0375, 0.5801, 0.3303], ["N", "4a", 0.1244, 0.1696, 0.4274]], "relaxed_in": "r²SCAN", "starting_structure": "a calculated one from the Alexandria database"}, "values": {"net_doping_per_cm3": [1e+18, 1e+19, 1e+20, 1e+21], "seebeck_coefficient_microvolt_per_K": {"300 K": [-351, -166, -48, null], "600 K": [-442, -249, -92, null], "900 K": [-497, -302, -129, null]}, "seebeck_coefficient_with_scattering_by_density_of_states_microvolt_per_K": {"300 K": [-300, -125, -26, null], "600 K": [-389, -199, -54, null], "900 K": [-442, -248, -82, null]}, "seebeck_coefficient_by_axis_microvolt_per_K": {"a": {"300 K": [-350, -166, -47, null], "600 K": [-441, -248, -91, null], "900 K": [-496, -300, -128, null]}, "b": {"300 K": [-351, -167, -48, null], "600 K": [-443, -250, -93, null], "900 K": [-498, -303, -131, null]}, "c": {"300 K": [-351, -166, -48, null], "600 K": [-442, -249, -92, null], "900 K": [-497, -302, -129, null]}}, "conductivity_over_relaxation_time_1e18_per_ohm_m_s": {"300 K": [0.083, 0.82, 7.3, null], "600 K": [0.079, 0.78, 7.1, null], "900 K": [0.075, 0.75, 6.9, null]}, "conductivity_over_relaxation_time_by_axis_1e18_per_ohm_m_s": {"a": {"300 K": [0.072, 0.71, 6.2, null], "600 K": [0.068, 0.68, 6.1, null], "900 K": [0.065, 0.64, 5.9, null]}, "b": {"300 K": [0.092, 0.91, 8.2, null], "600 K": [0.088, 0.87, 8.0, null], "900 K": [0.084, 0.83, 7.8, null]}, "c": {"300 K": [0.085, 0.84, 7.5, null], "600 K": [0.081, 0.8, 7.3, null], "900 K": [0.077, 0.76, 7.1, null]}}, "fermi_level_above_the_conduction_band_bottom_eV": {"300 K": [-0.04, 0.04, 0.22, null], "600 K": [-0.14, 0.0, 0.21, null], "900 K": [-0.25, -0.07, 0.19, null]}, "conductivity_mass_in_electron_masses": {"300 K": [0.34, 0.34, 0.39, null], "600 K": [0.36, 0.36, 0.4, null], "900 K": [0.37, 0.38, 0.41, null]}, "seebeck_mass_in_electron_masses": {"300 K": [0.33, 0.33, 0.35, null], "600 K": [0.34, 0.34, 0.35, null], "900 K": [0.34, 0.34, 0.36, null]}, "highest_power_factor_over_relaxation_time_1e10_W_per_m_K2_s": {"300 K": 2.3, "600 K": 6.4, "900 K": 12}, "doping_at_that_power_factor_per_cm3": {"300 K": 2e+19, "600 K": 5e+19, "900 K": 9e+19}, "seebeck_coefficient_at_that_power_factor_microvolt_per_K": {"300 K": -132, "600 K": -133, "900 K": -136}, "gap_of_these_bands_eV": 1.98}, "ground_state": {"method": "r²SCAN", "program": "dft", "energy_above_hull_meV_per_atom": 17, "magnetic_order": "none"}, "notes_on_the_results": {"notes": ["The bands have a gap of 1.98 eV, against a gap of 1.99 eV without spin–orbit coupling.", "Within 0.3 eV of their bottom, the conduction bands have minima at Γ (one valley).", "A null Seebeck coefficient at one doping is where the Fermi level would lie over 0.5 eV beyond the gap, which wasn't calculated.", "The remaining notes are on the crystal's structure and ground state.", "Learned potentials relaxed some other structures of this formula and put them higher, and DFT didn't calculate them, so one may still be lower."]}, "run_times": {"this_property": ["r²SCAN+SOC single point with band energies, 3 runs (16 atoms, 54 k-points): from 22 s (bands at 45 k-points) to 57 s (bands at 150 k-points) on 16 vCPUs (AMD EPYC), summing to 2.0 min.", "BoltzTraP2, band interpolation and Boltzmann transport (16 atoms, 14 bands, 288 irreducible k-points): 7 s on 4 vCPUs (AMD EPYC).", "BoltzTraP2, band interpolation and search for valleys (16 atoms, 14 bands, 288 irreducible k-points): 3 s on 4 vCPUs (AMD EPYC).", "Together these used 33 vCPU-minutes."]}}